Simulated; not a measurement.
{"fragment": "AlH(CH3)I", "formula": "AlCH4I", "face": "θ-CuAl₂(101)", "about": "Part of a network of reactions for the thermal atomic layer deposition of CuAl2 on itself. The slab was cut from the crystal at rev-vdW-DF2's lattice (a = 6.044, c = 4.870 Å), and is 6.3 Å thick, with its lowest 42% of atoms held and Al and Cu outermost. In rev-vdW-DF2 its surface energy is 20% above that of the lowest face that was tried, (001), at chemical potentials midway between those of the film's equilibria with its two neighbouring solids. In rev-vdW-DF2's tests of this slab with Cl, CO and an adatom, a finer k-mesh than the energies' moved an energy of adsorption by up to 0.03 eV (2.5%), a wider cell (where the site was the same) by 0.01 eV (1.1%), and more held layers by 0.11 eV (10.4%), where the percentages are of those energies' mean size. By rev-vdW-DF2's static energies this ending would take up more Al even at the film's Al-poor limit, so a lone fragment here binds to a face that would probably be partly covered. The film is taken to be this form of the crystal, though it may grow in another, or be amorphous.", "method": "Plane-wave PAW DFT. rev-vdW-DF2 made the structures and vibrations, from starts that learned potentials proposed, and r²SCAN+rVV10, optB88-vdW and RPBE are single points on those structures. optB88-vdW is close kin to rev-vdW-DF2, so their agreement shows little, and RPBE has no dispersion, so it binds large fragments too weakly. A star marks what is adsorbed. Each fragment is alone in its cell on a clean face, where a film that grows is crowded and rough. Energies are electronic, with no zero-point energy unless they say so. The slab is Al48Cu24, with its lowest 30 atoms held, in a cell of 1.41 nm² by 25 Å, with a dipole correction. Its k-mesh is 2×2 shifted for structures and 3×3 shifted for energies, which are extrapolated from a Gaussian smearing of 0.2 eV. Each energy had a search for lower electronic states. rev-vdW-DF2's also tested for a magnet, and the other methods have spin only where it found one. Free molecules and solids were relaxed in rev-vdW-DF2 too, in cells and meshes of their own, and each method has one cutoff for them and the slab. Atoms count as bonded within 1.22 times the sum of their covalent radii plus 0.1 Å, and hollows of different stacking aren't told apart. Wavenumbers are with the slab held still, so by the reduced mass the stretch of a bond to one of its atoms is too low, by up to about half where that atom is much the lighter.", "search": "The learned potential PET-MAD relaxed 112 starts, which were made by docking it at random sites. It then tried 64 changes to the lowest. Another learned potential relaxed 144 more starts. DFT relaxed 5 of the proposed structures.", "known_errors": ["Against 9 binding energies of H, O and small molecules on Ru, Rh and Ir, derived from measurements, the mean absolute error was 0.33 eV (29% of the mean size) in rev-vdW-DF2, 0.49 (43%) in r²SCAN+rVV10, 0.33 (29%) in optB88-vdW and 0.29 (25%) in RPBE. In rev-vdW-DF2, all of them were too strong. RPBE's error is mostly that of NH₃ and two alkanes, which it binds too weakly or not at all. In rev-vdW-DF2, 7 differences between them of over 0.2 eV (0.61 on average) were 25% off, and 100% had the right sign. So rev-vdW-DF2 missed our pass mark (0.2 eV and 25%, with differences under 50% off and 85% right in sign). Trends between faces are barely tested. No measured case had a halogen, a precursor or a large ligand, or was on Mo or a compound.", "In all 26 whole reactions that were checked against tabulated enthalpies (of metal halides, carbonyls and RuO₄), all four methods put the way from the gaseous precursor to the film too far uphill, by a mean 1.6 to 1.9 eV a molecule (47% to 57% of the mean size). Their spread doesn't show this error, and how it's shared among the steps is unknown.", "A random 75 early fragments were searched again, about three times as hard and from another seed. In rev-vdW-DF2 that found a state over 0.1 eV lower (3% of a mean formation energy) in 6 of them, by at most 0.8 eV. The larger ones among them had had about 50 to 65 starts on PET-MAD, where later ones have 112."], "first_starts_that_became_something_else_on_PET-MAD": {"AlH(CH3)* + I*": 26, "Al(CH3)* + H* + I*": 9, "Al(CH3)I* + H*": 7, "AlHI* + CH3*": 2}, "adsorption_energy_eV": {"reaction": "AlH(CH3)I(g) → AlH(CH3)I*", "rev-vdW-DF2": -1.65, "r²SCAN+rVV10": -1.95, "optB88-vdW": -1.63, "RPBE": -0.9, "range": "1.05 eV, 69% of their mean size (0.32 eV without RPBE)", "signs": "agree"}, "formation_energy_eV": {"reaction": "Al(solid) + CH4(g) + HI(g) → AlH(CH3)I* + 0.5 H2(g)", "rev-vdW-DF2": -1.55, "r²SCAN+rVV10": -1.78, "optB88-vdW": -1.72, "RPBE": -0.8, "range": "0.98 eV, 67% of their mean size (0.23 eV without RPBE)", "signs": "agree"}, "desorption": {"about": "Whole, by detailed balance with an ideal gas, assuming that every collision sticks with no barrier, on 15 sites a nm². It may react sooner. The adsorbate's atoms vibrate harmonically on a rigid slab, with imaginary modes and those under 50 cm⁻¹ raised to that, which understates the entropy of what is loosely bound.", "°C": [200, 300, 400], "rev-vdW-DF2_zero_point_change_on_adsorbing_eV": 0.03, "free_energy_of_adsorption_at_10_Pa_eV": {"rev-vdW-DF2": [-0.29, -0.02, 0.25], "r²SCAN+rVV10": [-0.59, -0.32, -0.05], "optB88-vdW": [-0.27, 0.0, 0.27], "RPBE": [0.46, 0.73, 1.0]}, "log10_rate_constant_per_s": {"rev-vdW-DF2": [0.7, 3.6, 5.6], "r²SCAN+rVV10": [-2.5, 1.0, 3.3], "optB88-vdW": [1.0, 3.8, 5.8], "RPBE": [8.7, 10.2, 11.2], "range": [11.2, 9.2, 7.9], "range_without_RPBE": [3.5, 2.8, 2.5]}}, "in_rev-vdW-DF2": {"bonded": "Al to 2 Al and 1 Cu; H to 1 Al; I to 1 Al and 1 Cu", "bonds_to_the_slab_Å": {"Al1–Cu(s)": [2.37], "Al1–Al(s)": [2.78, 3.0], "H6–Al(s)": [1.82], "I7–Al(s)": [2.75], "I7–Cu(s)": [3.04]}, "own_bonds_Å": {"Al1–C2": 1.96, "C2–H3": 1.1, "C2–H4": 1.1, "C2–H5": 1.1, "Al1–H6": 1.72, "Al1–I7": 2.9}, "bader_charge_e": -0.21, "bader_charges_e": {"Al1": 1.98, "C2": -0.72, "H3": 0.01, "H4": 0.01, "H5": 0.01, "H6": -0.84, "I7": -0.66}, "work_function_eV": {"clean": 4.6, "with_it": 4.39}, "d_band_centre_of_the_bonded_atoms_when_clean_eV": -3.3, "largest_move_of_a_slab_atom_Å": 0.6, "wavenumbers_cm-1": "24 36 71 80 91 119 141 177 225 519 630 645 655 1101 1166 1332 1395 1397 2934 3013 3025", "poses_and_their_eV_above_it_on_the_structures_mesh": [["Al to 2 Al and 1 Cu; H to 1 Al; I to 1 Al and 1 Cu", 0.0], ["Al to 2 Al and 1 Cu; H to 1 Al; I to 1 Al", 0.0], ["Al to 2 Al and 1 Cu; H to 1 Al; I to 1 Al", 0.05], ["Al to 1 Al and 1 Cu; H to 1 Al; I to 1 Al", 0.09], ["Al to 1 Al and 1 Cu; H to 1 Al; I to 1 Al", 0.14]], "structure_Å": "Al1 0.00 0.00 1.76; C2 -0.48 0.64 3.55; H3 -1.48 1.09 3.52; H4 -0.49 -0.18 4.28; H5 0.24 1.40 3.89; H6 -0.88 -1.40 1.28; I7 2.39 -1.57 2.25; Al(s) -0.77 -1.37 -0.53; Cu(s) 0.29 1.04 -0.35; Al(s) 2.24 -0.35 -0.20; Cu(s) 3.31 -2.92 -0.31"}, "run_times": ["a search for a fragment's poses with the learned potential PET-MAD (79 atoms): 381 s on 16 vCPUs (AMD EPYC).", "relaxations with a learned potential, and not DFT (79 atoms): 27 s on one shared H100.", "rev-vdW-DF2 relaxation of a slab, 6 runs (72 to 79 atoms): 53 to 519 s each on 16 vCPUs (AMD EPYC, Intel Xeon).", "rev-vdW-DF2 single point on a slab, with a search for lower electronic states, 4 runs (72 to 79 atoms): 18 to 515 s each on 16 vCPUs (AMD EPYC, Intel Xeon).", "r²SCAN+rVV10 single point on a slab, with a search for lower electronic states, 2 runs (72 to 79 atoms): 131 to 322 s each on 16 vCPUs (AMD EPYC, Intel Xeon).", "optB88-vdW single point on a slab, with a search for lower electronic states, 2 runs (72 to 79 atoms): 32 to 171 s each on 16 vCPUs (Intel Xeon).", "RPBE single point on a slab, with a search for lower electronic states, 2 runs (72 to 79 atoms): 27 to 140 s each on 16 vCPUs (AMD EPYC, Intel Xeon).", "rev-vdW-DF2 force constants of an adsorbate by finite differences in the DFT code, 2 runs (79 atoms): 282 to 677 s each on 16 vCPUs (AMD EPYC, Intel Xeon)."]}